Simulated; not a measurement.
{"formula": "Fe3Al", "space_group": "Fm-3m", "property": "relaxed structure and ground state", "method": {"name": "PBE", "program": "dft", "in_general": "The crystal is relaxed with density functional theory in a plane-wave PAW code, using PBE, a GGA functional, with spin. DFT starts from a learned potential's guess (PET-MAD or PET-OMat) where that lies near the starting structure, and from the starting structure too where the guess goes far. A few collinear magnetic orders are tried wherever a moment survives, and the relaxation keeps the starting symmetry unless such an order lowers it. All this is at 0 K, for perfectly ordered crystals, without zero-point energy, spin–orbit coupling, a Hubbard U or long-range dispersion forces."}, "structure": {"cell": {"a": 5.74}, "sites": [["Fe", "4a", 0, 0, 0], ["Fe", "8c", 0.25, 0.25, 0.25], ["Al", "4b", 0.5, 0.5, 0.5]], "relaxed_in": "PBE", "starting_structure": "a calculated one from the Materials Project", "before_relaxation": {"space_group": "Fm-3m", "cell": {"a": 5.774}, "sites": [["Fe", "4a", 0, 0, 0], ["Fe", "8c", 0.25, 0.25, 0.25], ["Al", "4b", 0.5, 0.5, 0.5]]}}, "values": {"volume_Å3_per_atom": 11.82, "density_g_per_cm3": 6.83, "formation_energy_eV_per_atom": -0.188, "band_gap_eV": 0.0, "magnetic_order": "ferromagnetic", "net_spin_moment_μB_per_formula_unit": 5.96, "largest_atomic_spin_moment_μB": 2.4}, "notes_on_the_results": {"notes": ["Relaxed Fe₃Al: space group Fm-3m, 4 atoms in the primitive cell, 11.82 Å³ per atom, 6.83 g/cm³", "Neighbours: Fe1 has 8 Fe at 2.49 Å and 6 Al at 2.87 Å. Fe2 has 4 Al at 2.49 Å and 10 Fe (4 at 2.49 and 6 at 2.87 Å). Al has 14 Fe (8 at 2.49 and 6 at 2.87 Å).", "Formation energy: −0.188 eV per atom, from ferromagnetic bcc Fe (space group Im-3m) and fcc Al (space group Fm-3m).", "Magnetism: ferromagnetic, with a net moment of 5.96 μB per formula unit (μ₀M = 1.468 T). The moments within atomic spheres, whose radii are about 0.4 of each atom's shortest bond and so grow with it, are Fe1 2.40, Fe2 1.92, Al −0.08 μB.", "This is the lowest state found from 14 collinear starts. On the structure relaxed from parallel spins, rougher runs with fewer k-points give the states these energies in meV per Fe, by the share of pairs that are opposed: parallel, 0; 1/4 of Fe1–Fe2 at 2.49 Å and half of Fe2–Fe2 at 2.87 Å, +54; 1/4 of Fe1–Fe2 at 2.49 Å and 1/3 of Fe2–Fe2 at 2.87 Å, +71. With each relaxed and with the full k-points, the best other state lies 47 meV per Fe higher. The list leaves out further states, from +102 up.", "Band gap (PBE): none, so it is a metal. The density of states at the Fermi level, averaged over about 0.1 eV, is 0.75 per eV per atom. Its spin polarisation is 52%, in favour of the minority spin."]}, "run_times": {"this_calculation": ["PBE single point, 16 runs: from 3 s (4 atoms, 6×6×6 k-mesh, spin-polarised) to 12 s (16 atoms, 216 k-points, spin-polarised, light settings) on 4 vCPUs (AMD EPYC), summing to 87 s.", "PBE single point (16 atoms, 480 k-points, spin-polarised): 20 s on 16 vCPUs (Intel Xeon).", "PBE relaxation, 2 runs (4 atoms, spin-polarised): 6 s (9×9×9 k-mesh, 6 steps) and 9 s (16×16×16 k-mesh, 5 steps) on 4 vCPUs (AMD EPYC).", "PBE relaxation, 4 runs (spin-polarised): from 6 s (8 atoms, 500 k-points, 6 steps) to 14 s (16 atoms, 200 k-points, 8 steps) on 16 vCPUs (AMD EPYC), summing to 41 s.", "PBE single point, 3 runs (spin-polarised, light settings): from 3 s to 17 s (both of those: 4 atoms, 9×9×9 k-mesh) on 4 vCPUs (AMD EPYC), summing to 26 s.", "PBE single point with band energies (4 atoms, 16×16×16 k-mesh, bands at 145 k-points, spin-polarised): 7 s on 4 vCPUs (AMD EPYC).", "Together these used 25 vCPU-minutes."]}}